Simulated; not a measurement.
{"material": "Zr₃Si₂ on AlGaAs₂(110)", "family": "metallic compounds on III–V and II–VI semiconductors", "design": {"semiconductor": "AlGaAs2", "face": "(110)", "contact": "Zr3Si2"}, "name": "Zr₃Si₂ on AlGaAs₂(110)", "semiconductor": "AlGaAs2", "semiconductor_face": "(110)", "contact": "Zr3Si2", "contact_structure": "U₃Si₂ type", "contact_space_group": "P4/mbm", "spin": "none, so any magnetic order is left out", "terminating_element": null, "segregated_element": null, "method": "Periodic cells of alternating semiconductor and contact, each with two interfaces and its own orientation of the contact, which takes the strain. The learned potential PET-MAD chose each cell's endings and arrangement. Our DFT code then relaxed all but the semiconductor's middle in r²SCAN (PAW, 480 eV). A barrier joins r²SCAN's Fermi level to the bulk's HSE06 band edges through the electrostatic potential in that middle, with spin–orbit coupling in the valence edge. It and the interface energy are means of the cell's two interfaces. The interface energy is against the bulk semiconductor and the strained contact, whose strain energy is the learned potential's, at the chemical potentials given, which are in the middle of any range that is left free, and against the pure element for any added atoms. That with no reservoir has each cell at the potentials that favour it least, of those that the two crystals allow with the difference between the two mixed elements held as given. A relaxation has settled once its forces are under 0.12 eV/Å and the next step promises under 0.03 eV, or once they are under 0.35 eV/Å and two steps have gained under 0.03 eV.", "check_against_measurements": {"summary": "This method failed its comparison with measurements on such contacts. Against 47 published barriers of cleanly laid contacts on III–V crystals, nearly all pure metals and two on an antimony-covered face, it was 0.30 eV off (root mean square), and 0.19 eV too low on average. The difference between two contacts on one crystal was 0.22 eV off, which is worse than the 0.17 eV of predicting none, though the difference between two semiconductors under one metal did beat that. These compounds, the ordered alloys and interface energies are unchecked. So these values are this method's, and aren't known to be a real contact's.", "properties": {}}, "notes": ["with one cell, the barrier is that of the arrangement found, and another search could give a different one", "arsenic's chemical potential is against its layers as r²SCAN relaxed them, which lie much further apart than in grey arsenic", "every interface is clean and at 0 K; the search lets the outer 3 to 4 Å of each crystal mix, which for a reactive metal can take up most or all of the contact, as that may be only 11 Å thick", "the search is short and can miss the lowest arrangement, and the barriers have no image lowering or band bending", "the k-mesh is shifted to leave out the zone's centre, so states at a band's very edge aren't sampled; a negative barrier means that the Fermi level lies in the band, and its size is rough", "VASP supplied the band edges' small steps from the k-mesh to the true extrema, and the spin–orbit shift", "the two mixed elements' chemical potentials differ as the energies of formation of AlAs and GaAs do, or as nearly as the contact allows", "AlGaAs₂ is an ordered crystal, which stands for the alloy with equal parts", "a parent compound's calculated gap is 0.2 to 0.4 eV too narrow, so this crystal's is probably narrower than the real alloy's"], "caution": "Some of these results are doubtful; see the notes after them.", "electron_barrier_eV": 0.89, "hole_barrier_eV": 0.85, "hse06_band_gap_eV": 1.74, "interface_energy_J_per_m2": 0.75, "interface_energy_with_no_reservoir_J_per_m2": 1.6, "values_are": "means over the cells", "cells_without_a_result": 0, "barrier_standard_error_eV": 0.14, "barrier_standard_error_is": "from the 0.14 eV by which such a contact's cells usually scatter", "chemical_potentials_against_the_elements_eV": {"Al": -0.79, "Ga": -0.45, "As": -0.45, "Zr": -0.78, "Si": -1.17}, "cells": [{"contact_face": "(110)", "contact_strains_percent": [-2.2, -6.4], "area_angstrom2": 68.3, "formula": "Al21As47Ga22Si16Zr31", "electron_barrier_eV": 0.89, "hole_barrier_eV": 0.85, "interface_energy_J_per_m2": 0.75, "rough_electron_barriers_at_the_semiconductors_upper_and_lower_faces_from_the_field_in_its_middle_eV": [0.82, 0.96], "k_mesh": [4, 4, 1], "largest_force_eV_per_angstrom": 0.018, "relaxation_settled": true, "thickest_mixed_layer_angstrom": 0.8, "contact_atoms": 47, "contact_atoms_over_3.6_angstrom_from_the_semiconductors": 29, "structure_from_the_learned_potential": {"lattice_angstrom": [[4.015, 5.667, 0.0], [-8.029, 5.667, 0.0], [-1.558, 3.987, 42.417]], "species": ["Si", "Zr", "Zr", "Si", "Si", "Si", "Zr", "Zr", "Si", "Si", "Zr", "Zr", "Zr", "Zr", "Zr", "As", "Zr", "As", "As", "Ga", "As", "As", "Al", "As", "As", "Al", "Al", "As", "As", "Ga", "As", "Ga", "Ga", "Al", "Al", "Al", "As", "As", "As", "Ga", "As", "Ga", "As", "Ga", "As", "Al", "Al", "Al", "As", "As", "As", "Ga", "As", "Ga", "As", "Ga", "As", "Al", "Al", "Al", "As", "As", "As", "Ga", "As", "Ga", "As", "Ga", "As", "Al", "Al", "Al", "As", "As", "As", "Ga", "As", "Ga", "As", "Ga", "As", "As", "As", "As", "Al", "Al", "Al", "Ga", "Ga", "As", "As", "Ga", "As", "As", "As", "Al", "Al", "Al", "As", "Ga", "As", "Ga", "As", "Zr", "As", "As", "Ga", "Zr", "Zr", "Zr", "Zr", "Zr", "Zr", "Zr", "Zr", "Si", "Si", "Si", "Si", "Zr", "Zr", "Si", "Si", "Zr", "Zr", "Si", "Si", "Zr", "Zr", "Zr", "Zr", "Zr", "Zr", "Zr", "Zr", "Si", "Si"], "cartesian_positions_angstrom": [[-6.271, 7.503, -18.133], [-3.615, 7.769, -18.128], [-0.77, 5.778, -18.107], [-4.216, 10.352, -18.034], [1.887, 6.111, -17.988], [-0.207, 3.184, -17.976], [-2.858, 3.009, -17.895], [-5.578, 4.947, -17.803], [-1.314, 8.038, -16.741], [-3.072, 5.565, -16.598], [1.805, 3.921, -16.375], [-0.034, 1.084, -16.188], [0.732, 6.642, -15.474], [-1.116, 4.157, -15.206], [-3.393, 8.946, -15.145], [-5.987, 5.497, -15.073], [-4.108, 3.795, -14.703], [-5.897, 7.834, -14.345], [-1.68, 7.041, -14.207], [2.711, 5.059, -14.033], [-1.482, 1.859, -13.822], [0.065, 4.478, -12.174], [-1.902, 8.436, -12.093], [-4.064, 9.792, -12.074], [-3.956, 4.293, -12.039], [-6.158, 8.501, -11.975], [-1.861, 3.05, -11.747], [-2.019, 7.107, -10.048], [-6.06, 7.038, -10.041], [0.016, 5.727, -10.087], [2.06, 7.081, -9.963], [-4.013, 11.277, -10.049], [-4.021, 5.686, -10.038], [-6.05, 8.488, -8.037], [-2.0, 8.504, -8.027], [-1.984, 2.854, -7.995], [0.007, 4.278, -8.063], [-4.025, 9.875, -8.032], [-4.009, 4.248, -8.036], [-4.015, 5.667, -6.022], [-2.007, 7.089, -6.022], [4.015, 5.667, -6.022], [-6.022, 7.089, -6.022], [0.0, 5.667, -6.022], [-2.007, 1.422, -6.022], [-2.007, 8.5, -4.015], [2.007, 2.833, -4.015], [-2.007, 2.833, -4.015], [-4.015, 4.245, -4.015], [-4.015, 9.911, -4.015], [0.0, 4.245, -4.015], [-4.015, 5.667, -2.007], [-2.007, 7.089, -2.007], [4.015, 5.667, -2.007], [-6.022, 7.089, -2.007], [0.0, 5.667, -2.007], [-2.007, 1.422, -2.007], [-2.007, 8.5, 0.0], [-6.022, 8.5, 0.0], [-2.007, 2.833, 0.0], [-4.015, 4.245, 0.0], [-4.015, 9.911, 0.0], [0.0, 4.245, 0.0], [-4.015, 5.667, 2.007], [-2.007, 7.089, 2.007], [4.015, 5.667, 2.007], [-6.022, 7.089, 2.007], [0.0, 5.667, 2.007], [-2.007, 1.422, 2.007], [-2.007, 8.5, 4.015], [-6.022, 8.5, 4.015], [-2.007, 2.833, 4.015], [-4.015, 4.245, 4.015], [-4.015, 9.911, 4.015], [0.0, 4.245, 4.015], [-4.015, 5.667, 6.022], [-2.007, 7.089, 6.022], [4.015, 5.667, 6.022], [-6.022, 7.089, 6.022], [0.0, 5.667, 6.022], [-2.007, 1.422, 6.022], [0.011, 4.217, 7.991], [-4.03, 4.231, 8.021], [-4.022, 9.924, 8.07], [-2.034, 8.517, 7.993], [-2.002, 2.828, 8.027], [-6.011, 8.471, 8.087], [-0.009, 5.71, 9.908], [-4.059, 5.681, 9.996], [-2.05, 7.05, 9.939], [2.042, 7.06, 10.029], [-3.999, 11.289, 10.13], [-6.032, 7.115, 10.211], [-4.006, 4.104, 11.867], [-0.012, 4.319, 11.896], [-2.052, 8.43, 11.912], [-1.964, 2.782, 12.032], [-6.009, 8.651, 12.222], [-3.921, 9.987, 12.276], [0.238, 5.711, 13.865], [-1.672, 7.242, 14.021], [-4.56, 4.396, 14.163], [2.299, 7.089, 14.128], [-7.196, 6.05, 14.451], [1.05, 3.102, 14.777], [-4.648, 6.998, 14.784], [-4.576, 9.528, 15.24], [-1.833, 5.133, 15.866], [0.263, 7.968, 15.884], [1.323, 5.158, 16.53], [-2.754, 7.967, 16.564], [-0.745, 2.271, 16.625], [-4.831, 5.111, 16.717], [-5.789, 7.929, 17.364], [-3.766, 10.791, 17.522], [-0.759, 6.523, 17.903], [-2.756, 3.694, 17.962], [2.272, 4.37, 19.202], [0.282, 1.571, 19.232], [1.641, 6.957, 19.21], [-0.369, 4.141, 19.208], [-3.802, 8.661, 19.206], [-5.798, 5.855, 19.254], [-1.146, 8.922, 19.233], [-3.142, 6.092, 19.23], [-0.746, 6.532, 20.477], [-2.762, 3.687, 20.478], [-3.776, 10.781, 21.057], [-5.769, 7.952, 21.015], [-2.783, 7.919, 21.82], [-4.755, 5.138, 21.83], [1.246, 5.08, 21.798], [-0.739, 2.301, 21.824], [0.242, 7.958, 22.598], [-1.766, 5.112, 22.571], [-4.786, 9.323, 23.177], [-6.76, 6.572, 23.164]]}, "structure_relaxed_in_r2scan": {"lattice_angstrom": [[4.015, 5.667, 0.0], [-8.029, 5.667, 0.0], [-1.533, 4.039, 42.409]], "species": ["Si", "Zr", "Zr", "Si", "Si", "Si", "Zr", "Zr", "Si", "Si", "Zr", "Zr", "Zr", "Zr", "Zr", "As", "Zr", "As", "As", "Ga", "As", "As", "Al", "As", "As", "Al", "Al", "As", "As", "Ga", "As", "Ga", "Ga", "Al", "Al", "Al", "As", "As", "As", "Ga", "As", "Ga", "As", "Ga", "As", "Al", "Al", "Al", "As", "As", "As", "Ga", "As", "Ga", "As", "Ga", "As", "Al", "Al", "Al", "As", "As", "As", "Ga", "As", "Ga", "As", "Ga", "As", "Al", "Al", "Al", "As", "As", "As", "Ga", "As", "Ga", "As", "Ga", "As", "As", "As", "As", "Al", "Al", "Al", "Ga", "Ga", "As", "As", "Ga", "As", "As", "As", "Al", "Al", "Al", "As", "Ga", "As", "Ga", "As", "Zr", "As", "As", "Ga", "Zr", "Zr", "Zr", "Zr", "Zr", "Zr", "Zr", "Zr", "Si", "Si", "Si", "Si", "Zr", "Zr", "Si", "Si", "Zr", "Zr", "Si", "Si", "Zr", "Zr", "Zr", "Zr", "Zr", "Zr", "Zr", "Zr", "Si", "Si"], "cartesian_positions_angstrom": [[-6.284, 7.385, -18.098], [-3.639, 7.637, -18.133], [-0.789, 5.657, -18.118], [-4.218, 10.217, -17.992], [1.88, 5.971, -17.996], [-0.23, 3.069, -17.978], [-2.872, 2.864, -17.924], [-5.584, 4.834, -17.792], [-1.327, 7.93, -16.769], [-3.119, 5.382, -16.699], [1.751, 3.83, -16.317], [-0.048, 0.979, -16.169], [0.748, 6.572, -15.528], [-1.156, 4.116, -15.309], [-3.413, 8.931, -15.271], [-5.982, 5.432, -15.017], [-4.105, 3.723, -14.714], [-5.88, 7.781, -14.335], [-1.654, 7.091, -14.263], [2.809, 5.088, -13.995], [-1.541, 1.87, -13.829], [0.038, 4.448, -12.155], [-1.891, 8.53, -12.136], [-4.081, 9.797, -12.015], [-3.918, 4.334, -12.053], [-6.171, 8.485, -11.966], [-1.878, 3.027, -11.725], [-1.998, 7.135, -10.091], [-6.063, 7.032, -10.022], [0.008, 5.706, -10.087], [2.036, 7.073, -9.934], [-4.032, 11.29, -10.014], [-4.003, 5.714, -10.046], [-6.053, 8.494, -8.035], [-1.992, 8.505, -8.046], [-1.986, 2.86, -7.988], [0.003, 4.286, -8.047], [-4.022, 9.877, -8.016], [-4.003, 4.268, -8.043], [-4.015, 5.667, -6.022], [-2.007, 7.089, -6.022], [4.015, 5.667, -6.022], [-6.022, 7.089, -6.022], [0.0, 5.667, -6.022], [-2.007, 1.422, -6.022], [-2.007, 8.5, -4.015], [2.007, 2.833, -4.015], [-2.007, 2.833, -4.015], [-4.015, 4.245, -4.015], [-4.015, 9.911, -4.015], [0.0, 4.245, -4.015], [-4.015, 5.667, -2.007], [-2.007, 7.089, -2.007], [4.015, 5.667, -2.007], [-6.022, 7.089, -2.007], [0.0, 5.667, -2.007], [-2.007, 1.422, -2.007], [-2.007, 8.5, 0.0], [-6.022, 8.5, 0.0], [-2.007, 2.833, 0.0], [-4.015, 4.245, 0.0], [-4.015, 9.911, 0.0], [0.0, 4.245, 0.0], [-4.015, 5.667, 2.007], [-2.007, 7.089, 2.007], [4.015, 5.667, 2.007], [-6.022, 7.089, 2.007], [0.0, 5.667, 2.007], [-2.007, 1.422, 2.007], [-2.007, 8.5, 4.015], [-6.022, 8.5, 4.015], [-2.007, 2.833, 4.015], [-4.015, 4.245, 4.015], [-4.015, 9.911, 4.015], [0.0, 4.245, 4.015], [-4.015, 5.667, 6.022], [-2.007, 7.089, 6.022], [4.015, 5.667, 6.022], [-6.022, 7.089, 6.022], [0.0, 5.667, 6.022], [-2.007, 1.422, 6.022], [0.016, 4.242, 7.998], [-4.028, 4.24, 8.011], [-4.021, 9.929, 8.06], [-2.032, 8.518, 7.996], [-1.996, 2.841, 8.027], [-6.017, 8.482, 8.082], [0.015, 5.741, 9.92], [-4.062, 5.694, 9.983], [-2.048, 7.051, 9.937], [2.067, 7.083, 10.024], [-3.997, 11.279, 10.133], [-6.04, 7.122, 10.188], [-4.01, 4.107, 11.827], [0.017, 4.35, 11.893], [-2.053, 8.447, 11.905], [-1.946, 2.83, 12.024], [-6.015, 8.634, 12.218], [-3.936, 9.976, 12.28], [0.276, 5.729, 13.871], [-1.647, 7.267, 14.024], [-4.519, 4.374, 14.15], [2.319, 7.153, 14.091], [-7.157, 6.066, 14.47], [0.991, 3.096, 14.87], [-4.658, 6.958, 14.832], [-4.58, 9.539, 15.232], [-1.782, 5.032, 15.797], [0.27, 7.88, 15.873], [1.314, 5.122, 16.589], [-2.738, 7.893, 16.575], [-0.766, 2.144, 16.68], [-4.798, 5.028, 16.721], [-5.784, 7.857, 17.364], [-3.743, 10.71, 17.528], [-0.761, 6.439, 17.928], [-2.731, 3.627, 17.952], [2.278, 4.295, 19.194], [0.296, 1.494, 19.247], [1.656, 6.881, 19.204], [-0.363, 4.063, 19.231], [-3.792, 8.581, 19.191], [-5.785, 5.782, 19.256], [-1.136, 8.853, 19.189], [-3.133, 6.017, 19.225], [-0.739, 6.465, 20.474], [-2.759, 3.613, 20.478], [-3.761, 10.697, 21.05], [-5.752, 7.883, 21.027], [-2.763, 7.85, 21.792], [-4.748, 5.053, 21.82], [1.26, 5.027, 21.8], [-0.75, 2.221, 21.824], [0.245, 7.883, 22.599], [-1.751, 5.046, 22.564], [-4.763, 9.241, 23.156], [-6.76, 6.494, 23.138]]}}], "notes_on_the_results": {"notes": ["in cell 1 the two interfaces together are rich in the semiconductor's anions, as the search could choose among a face's endings and add atoms; a real contact with fewer to draw on could have another barrier", "the search could add or remove atoms at the chemical potentials given, as if from a reservoir, and the interface energy includes what that gained; had the two crystals been their only source, with pure elements left over or the alloy's proportions shifted, the same cells would give 1.60 J/m², or less if those elements reacted in turn"]}, "run_times": ["structure search with the learned potential PET-MAD (137 atoms): 395 s on 16 vCPUs (Intel Xeon).", "r²SCAN relaxation in our DFT code (137 atoms): 380 s on 16 vCPUs (Intel Xeon).", "r²SCAN single point in our DFT code (137 atoms): 1,027 s on 16 vCPUs (Intel Xeon)."]}